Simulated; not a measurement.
{"formula": "LaPd5", "space_group": "P6/mmm", "property": "electric field gradients and quadrupole couplings", "method": {"name": "r²SCAN", "program": "dft", "known_error": "In our tests on 74 crystals, 83 quadrupole couplings of various elements lay typically 10% from the measured ones, and within 25% four times in five, though small ones can be far off."}, "notes": ["The gradients are for atoms at rest. Vzz is the tensor's principal value of largest size. A coupling is the size of eQVzz/h, for the isotope's tabulated quadrupole moment Q (Stone, IAEA, INDC(NDS)-0833, 2021). A site's number counts its element's sites in the structure's order."], "caution": "Some of these results are doubtful; see the notes after them.", "values": {"sites": {"La": {"Vzz_1e21_V_per_m2": 10.2, "asymmetry": 0.0, "Vzz_axis": "along c", "isotope": "139La", "quadrupole_coupling_size_MHz": 51.0, "highest_NQR_line_MHz": 10.9}, "Pd1": {"Vzz_1e21_V_per_m2": null}, "Pd2": {"Vzz_1e21_V_per_m2": null}}}, "structure": {"cell": {"a": 5.341, "c": 4.477}, "sites": [["La", "1a", 0, 0, 0], ["Pd", "2c", "1/3", "2/3", 0], ["Pd", "3g", 0.5, 0, 0.5]], "relaxed_in": "r²SCAN", "starting_structure": "a measured one from the Crystallography Open Database"}, "ground_state": {"method": "r²SCAN", "program": "dft", "energy_above_hull_meV_per_atom": 0, "magnetic_order": "none"}, "notes_on_the_results": {"notes": ["In 10²¹ V/m², Vzz comes out as −6.17 (asymmetry 0.00) at Pd1 and +6.16 (asymmetry 0.72) at Pd2. That isn't given as a value, since it's what is left of large parts that cancel, on which our codes have disagreed."]}, "run_times": {"this_property": ["r²SCAN single point with electric field gradients, 2 runs (6 atoms): 24 s (4,050 k-points) and 25 s (2,016 k-points) on 4 vCPUs."]}}